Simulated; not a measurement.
{"formula": "Sr2CaMgSe4", "space_group": "P2/m", "property": "band gap", "method": {"name": "HSE06, without phonons or spin–orbit coupling, but for the values that name the coupling", "program": "dft", "known_error": "In our tests on 150 semiconductors to which it gave 1 to 4 eV, HSE06 missed the measured gap by 0.3 eV on average, and was up to about 1 eV too narrow in ionic ones."}, "notes": ["The change that spin–orbit coupling makes to the gap is from HSE06 made self-consistent with it.", "In our tests on 16 gaps under 4 eV, HSE06 with the coupling was 0.2 eV narrower than measured on average, and it can be 1 eV narrower in an ionic crystal.", "Coordinates of k are in the reciprocal axes of the conventional cell."], "values": {"band_gap_eV": 3.04, "gap_type": "indirect, but nearly direct", "valence_top_at": "Γ", "conduction_bottom_at": "zone-boundary point k = (0.5, 0.5, −0.5)", "least_direct_gap_eV": 3.06, "least_direct_gap_at": "Γ", "band_gap_with_spin_orbit_eV": 2.91, "least_direct_gap_with_spin_orbit_eV": 2.93}, "structure": {"cell": {"a": 7.32, "b": 4.219, "c": 7.316, "beta": 109.53}, "sites": [["Sr", "1a", 0, 0, 0], ["Sr", "1f", 0, 0.5, 0.5], ["Ca", "1e", 0.5, 0.5, 0], ["Mg", "1g", 0.5, 0, 0.5], ["Se", "2m", 0.2692, 0, 0.7489], ["Se", "2n", 0.2759, 0.5, 0.2671]], "relaxed_in": "r²SCAN+rVV10", "starting_structure": "a calculated one from the Alexandria database"}, "ground_state": {"method": "r²SCAN+rVV10", "program": "dft", "energy_above_hull_meV_per_atom": 49, "band_gap_eV": 2.57, "magnetic_order": "none"}, "run_times": {"this_property": ["HSE06 single point with band energies, 2 runs (8 atoms): 19 s (48 k-points, bands at 1 k-point) and 23 s (45 k-points, bands at 3 k-points) on 16 vCPUs (AMD EPYC).", "r²SCAN+SOC single point with band energies (8 atoms, 32 k-points, with a search for the band edges over many further k-points): 9 s on 16 vCPUs (AMD EPYC).", "HSE06+SOC single point with band energies (8 atoms, 45 k-points, bands at 1 k-point): 3.2 min on 16 vCPUs (AMD EPYC).", "r²SCAN single point, 2 runs (8 atoms): 10 s (48 k-points) and 21 s (200 k-points) on 4 vCPUs (AMD EPYC).", "r²SCAN single point with band energies, 2 runs (8 atoms, 48 k-points): 12 s (bands at 10 k-points) and 26 s (bands at 114 k-points) on 4 vCPUs (AMD EPYC).", "Together these used 69 vCPU-minutes."]}}